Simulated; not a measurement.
{"formula": "SrAg2SiS4", "space_group": "I222", "property": "point defect", "of": {"defect": "Li on Sr's site"}, "method": {"name": "HSE06 supercell at one k-point, with the atoms held where r²SCAN left them after a search in PBEsol, and corrected for its size", "program": "VASP 6.6.1, with our DFT code for the band gap and the permittivities, and pydefect 0.10.1 for the correction"}, "notes": ["Charges from +1 to −1 were calculated, in a supercell of 48 atoms whose images lie 10.2 Å apart. There, at one mean-value k-point, away from Γ, VASP relaxed nine defect structures with PBEsol, and then, with r²SCAN, the best at each charge that the defect held. A relaxation stops, often at its first step in the second functional, once it is predicted to gain under 4 meV more in the first or 8 meV in the second, and that gain is counted. One that runs out of steps may have up to 50 meV left. The size correction (after Kumagai and Oba) uses a static permittivity of 10.4 to 14.7 by axis.", "Only the nearest neighbours are listed, so longer bonds may be left out.", "A shallow level's depth isn't the hybrid's own, since the model takes its mass and permittivity from the study in r²SCAN.", "The remaining notes are on the crystal's structure and ground state.", "r²SCAN puts Cu's and Ag's filled d levels too high, so such a compound's gap is typically 0.6 to 1.1 eV too narrow, and can close."], "caution": "Some of these results are doubtful; see the notes after them.", "values": {"host_band_gap_eV": 1.71, "stable_charges": [0, -1], "transition_levels": [{"charges": "0/-1", "above_valence_band_eV": 0.04, "below_conduction_band_eV": 1.67, "kind": "shallow acceptor"}]}, "structure": {"cell": {"a": 6.747, "b": 6.841, "c": 7.626}, "sites": [["Ag", "4i", 0, 0, 0.2966], ["Sr", "2b", 0.5, 0, 0], ["Si", "2d", 0, 0.5, 0], ["S", "8k", 0.1827, 0.3164, 0.8422]], "relaxed_in": "r²SCAN", "starting_structure": "a calculated one, made by putting other elements into a structure from the Materials Project or the Crystallography Open Database and relaxing it with the learned potential PET-OMat"}, "ground_state": {"method": "r²SCAN", "program": "our DFT code", "energy_above_hull_meV_per_atom": 0, "magnetic_order": "none"}, "notes_on_the_results": {"notes": ["VASP then ran HSE06 on two of the defect's structures and on the perfect cell, with the atoms held. Those are the states that were stable in r²SCAN or might become so, and the hybrid hasn't tested any other charge. The valence-band top is the perfect cell's highest level, moved by r²SCAN's step from its k-point to the true top, and the gap of 1.7 eV is HSE06's by our DFT code.", "As the Fermi level rises through the gap, the defect's charge goes from 0 to −1. (0/−1) is shallow: no deeper state of its hole was found, and a hydrogen-like model with a calculated band mass of 0.43 free-electron masses binds it by roughly 0.04 eV. No positive state was found to be stable in the gap.", "Counting from the valence-band top, the study from r²SCAN's energies, in the same gap, has (0/−1) shallow, about 0.04 eV from the valence-band top by a hydrogen-like model.", "At a charge of −1, it has 4 S at 2.61 to 2.83 Å, 6 Ag at 3.14 to 3.87 Å and 1 Si at 3.99 Å, where Sr had 8 S at 3.15 to 3.27 Å, 4 Ag at 3.76 Å and 2 Si at 3.81 Å (of which 1 Si is now 4.05 Å away and 4 S are now 4.03 to 4.42 Å away), and lies 1.3 Å off the site.", "In HSE06 some of the charge is in a band at a charge of 0, so that state is left out.", "These further numbers aren't settled. A state at a charge of 0 isn't counted, since some of the charge is in a band. If it is counted, then by HSE06's own states, at 0 and −1, (0/−1) lies 0.15 eV inside the valence band. The energy of so spread a hole depends on the cell. At its one k-point, the perfect crystal's highest filled level lies 0.37 eV below the valence-band top, and the hole gains up to 0.12 eV by exchange with itself."], "on_the_method": {"known_error": "Only two deep acceptors' levels were checked, which were 0.06 and 0.13 eV deeper than measured."}}, "run_times": {"this_property": ["Our DFT code, r²SCAN single point (8 atoms, 4×4×4 k-mesh): 5 s on 4 vCPUs (AMD EPYC).", "Our DFT code, HSE06 single point (8 atoms, 96 k-points): 4.3 min on 16 vCPUs (AMD EPYC).", "Our DFT code, r²SCAN single point with band energies (8 atoms, 108 k-points, bands at 4 k-points): 11 s on 4 vCPUs (AMD EPYC).", "Our DFT code, r²SCAN DFPT Γ-point phonons, permittivity and Born charges with their ground state (8 atoms, 96 k-points, further k-points of its own for the field's response): 96 s on 4 vCPUs (Intel Xeon Platinum 8488C).", "pydefect, finite-size charge corrections, 8 runs: 2 s each on 4 vCPUs (AMD EPYC), summing to 16 s.", "Its runs, timed or not, include those on the perfect crystal, and the semilocal search for the defect's structures."]}}